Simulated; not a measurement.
{"formula": "TaWTeSe3", "space_group": "Pm", "property": "orbital make-up of the electronic states", "method": {"name": "r²SCAN+rVV10, with Löwdin's projections of the states", "program": "our DFT code", "known_error": "In our tests on 61 crystals, our DFT code and VASP agreed within 0.05 eV on a centre and 1 point on a share nine times in ten, but another choice of orbitals often changes a share by 10 to 60% of itself, and typically moves a centre by 0.1 eV, or by 0.3 for an early metal's d and 0.7 for a metal's p."}, "notes": ["Our DFT code projects the states on free atoms' orbitals, made orthogonal by Löwdin's method, and our own script averages over energy, so counts and shares are approximate.", "A shell's centre is the mean energy of the middle 80% of its filled states, over all its element's atoms, and its marks are the means around their 10% and 90% points. Its count includes its share of the bonds, so a formally empty shell has one too.", "Energies are from the valence-band top, and states are counted down to −17 eV. A shell may have gaps between its marks, so its centre is a mean and needn't be a level. Weight in a distant band can pull a mark far out, and the centre too.", "The shares of the highest filled and the lowest empty state are means over any states that are degenerate with them. Those within 0.3 eV can differ, since a flatter band nearby can outweigh that state.", "The rest of the states lies in shells that aren't named, such as most elements' outer s, or in no orbital, as between the atoms. Most metals' empty p shells aren't projected on, so their neighbours' counts and shares take in part of that weight.", "The remaining notes are on the crystal's structure and ground state.", "The ground state's two gaps alone don't show whether spin–orbit coupling has inverted the bands.", "With spin–orbit coupling a gap in r²SCAN+rVV10 is usually too narrow, unless the bands are inverted, so it needn't be nearer the real one than the gap without.", "r²SCAN+rVV10 can choose the wrong magnetic order, or give one to a crystal that really has none."], "caution": "The crystal's structure or ground state is in some doubt; see the notes after the results.", "values": {"filled_shells": {"Ta 5d": {"electrons_per_atom": 4.0, "centre_eV": null, "lower_mark_eV": null, "upper_mark_eV": -0.4}, "W 5d": {"electrons_per_atom": 5.0, "centre_eV": -2.58, "lower_mark_eV": null, "upper_mark_eV": -0.4}, "Te 5s": {"electrons_per_atom": 1.8, "centre_eV": -11.05, "lower_mark_eV": -12.0, "upper_mark_eV": -6.2}, "Te 5p": {"electrons_per_atom": 4.1, "centre_eV": -2.81, "lower_mark_eV": -5.5, "upper_mark_eV": -0.9}, "Se 4p": {"electrons_per_atom": 4.3, "centre_eV": -3.24, "lower_mark_eV": -5.4, "upper_mark_eV": -1.1}}, "shares_within_0.3_eV_of_the_valence_band_top_percent": {"W 5d": 34, "Ta 5d": 33, "Se 4p": 20, "Te 5p": 7, "the rest": 5}, "shares_within_0.3_eV_of_the_conduction_band_bottom_percent": {"Ta 5d": 40, "W 5d": 34, "Se 4p": 16, "Te 5p": 5, "the rest": 5}, "shares_of_the_highest_filled_state_percent": {"W 5d": 38, "Ta 5d": 32, "Se 4p": 18, "Te 5p": 7, "Te 5s": 1, "the rest": 5}, "shares_of_the_lowest_empty_state_percent": {"Ta 5d": 46, "W 5d": 31, "Se 4p": 11, "Te 5p": 6, "the rest": 6}}, "structure": {"cell": {"a": 5.967, "b": 3.442, "c": 6.929, "beta": 106.43}, "sites": [["Ta", "1a", 0, 0, 0], ["W", "1b", 0.471, 0.5, 0.001], ["Te", "1a", 0.7391, 0, 0.2766], ["Se", "1a", 0.5726, 0, 0.7658], ["Se", "1b", 0.0696, 0.5, 0.7468], ["Se", "1b", 0.2362, 0.5, 0.2541]], "relaxed_in": "r²SCAN+rVV10", "starting_structure": "a calculated one, made by putting other elements into a structure from the Materials Project or the Crystallography Open Database and relaxing it with the learned potential PET-OMat"}, "ground_state": {"method": "r²SCAN+rVV10", "program": "our DFT code", "energy_above_hull_meV_per_atom": 21, "magnetic_order": "antiferromagnetic"}, "notes_on_the_results": {"notes": ["Part of Ta 5d lies far down, among the s bands, which pull its lower mark down to −8.4 eV, and can pull its centre too, which comes out at −2.72 eV, so neither is given as a value.", "Part of W 5d lies far down, among the s bands, which pull its lower mark down to −7.0 eV, so that isn't given as a value.", "These states are calculated without spin–orbit coupling, which would split Se 4p, Ta 5d, Te 5p and W 5d, and could mix or swap the make-up of the band edges.", "The remaining notes are on the crystal's structure and ground state.", "In r²SCAN+rVV10, a gap as narrow as this crystal's is often half the real one, or less."]}, "run_times": {"this_property": ["Our DFT code, r²SCAN+rVV10 single point with density of states (12 atoms, 5×5×5 k-mesh, 10×10×10 k-mesh for the density of states, spin-polarised): 2.1 min on 16 vCPUs (AMD EPYC)."]}}